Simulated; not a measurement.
{"formula": "Pb2O3", "space_group": "P2_1/c", "property": "quasiparticle band gap", "method": {"name": "G₀W₀ from r²SCAN, without phonons or spin–orbit coupling, but for the values that name the coupling", "program": "dft", "known_error": "In our tests on nine simple compounds of Tl, Pb or Bi, G₀W₀ from r²SCAN was 0.3 eV too wide on average with spin–orbit coupling."}, "notes": ["For the gap with spin–orbit coupling, each band edge is moved as the coupling moves it in r²SCAN.", "The DFT code gives the quasiparticle levels, and our own scripts extrapolate them in plane waves and k-points and interpolate them onto a denser mesh of k-points.", "Coordinates of k are in the reciprocal axes of the conventional cell."], "caution": "The crystal's structure or ground state is in some doubt; see the notes after the results.", "values": {"band_gap_eV": 2.21, "gap_type": "indirect", "valence_top_at": "near k = (0.06, 0.19, −0.06)", "conduction_bottom_at": "zone-boundary point k = (0.5, 0, 0)", "least_direct_gap_eV": 2.31, "least_direct_gap_at": "zone-boundary point k = (0.5, 0, 0)", "numerical_error_eV": 0.06, "quasiparticle_weight_at_valence_top": 0.75, "quasiparticle_weight_at_conduction_bottom": 0.77, "gap_between_the_same_states_in_r²SCAN_eV": 1.41, "gap_between_the_same_states_with_bare_exchange_eV": 7.3, "band_gap_with_spin_orbit_eV": 2.19, "valence_top_with_spin_orbit_at": "near k = (0, 0.21, 0)", "least_direct_gap_with_spin_orbit_eV": 2.29}, "structure": {"cell": {"a": 7.601, "b": 5.673, "c": 7.879, "beta": 113.02}, "sites": [["Pb", "4e", 0.0871, 0.2457, 0.1165], ["Pb", "4e", 0.3876, 0.7423, 0.8499], ["O", "4e", 0.0629, 0.0697, 0.3584], ["O", "4e", 0.1907, 0.5899, 0.551], ["O", "4e", 0.3677, 0.1272, 0.7621]], "relaxed_in": "r²SCAN", "starting_structure": "a calculated one from the Materials Project"}, "ground_state": {"method": "r²SCAN", "program": "dft", "energy_above_hull_meV_per_atom": 9, "band_gap_eV": 1.41, "band_gap_with_spin_orbit_eV": 1.39, "magnetic_order": "none"}, "notes_on_the_results": {"notes": ["On 24 k-points, with the screening and the empty bands cut off at 100 eV, G₀W₀'s gap is an unconverged 2.19 eV. Extrapolating the mesh, from 8 and 24 points, changes that by −0.01 eV. Extrapolating the basis, by runs with harder PAW files and cutoffs of up to 260 eV on a coarser mesh, and by a remainder that is fitted to higher cutoffs in small cells, changes it by +0.04 eV. An edge lies between the mesh's points, where the correction is interpolated. The numerical error is about ±0.06 eV, mostly from the basis.", "Spin–orbit coupling changes r²SCAN's gap by under 0.02 eV.", "The remaining notes are on the crystal's structure and ground state.", "Learned potentials relaxed some other structures of this formula and put them higher, and DFT didn't calculate them, so one may still be lower."]}, "run_times": {"this_property": ["G₀W₀@r²SCAN quasiparticle energies with their ground state, 4 runs (20 atoms): from 18 s (2 k-points, 802 bands, 100 eV screening cutoff) to 64 s (2 k-points, 1,629 bands, 165 eV screening cutoff) on 4 vCPUs (AMD EPYC), summing to 2.7 min.", "G₀W₀@r²SCAN quasiparticle energies with their ground state, 2 runs (20 atoms): 19 s (24 k-points, 802 bands, 100 eV screening cutoff) and 30 s (2 k-points, 3,101 bands, 260 eV screening cutoff) on 16 vCPUs (AMD EPYC).", "r²SCAN single point with band energies, 2 runs (20 atoms, 36 k-points): 14 s (bands at 2 k-points) and 16 s (bands at 8 k-points) on 4 vCPUs (AMD EPYC).", "r²SCAN+SOC single point with band energies (20 atoms, 36 k-points, with a search for the band edges over many further k-points): 13 s on 16 vCPUs (AMD EPYC).", "Together these used 29 vCPU-minutes."]}}